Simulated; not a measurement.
{"formula": "Bi2I4O13", "space_group": "P2_12_12_1", "property": "an insulator's band gap by Slater's half-occupation idea, a semilocal stand-in for GW", "method": {"name": "the DFT-1/2 method, starting from the crystal as relaxed in r²SCAN", "program": "VASP 6.6.1; Quantum ESPRESSO 7.5 for the free atoms' tabulated potentials", "run_in": "PBEsol-1/2", "in_general": "Ferreira, Marques and Teles's method (2008) adds to PBEsol the change in an atom's potential on losing half an electron, cut off to give the widest gap. It is self-consistent, without spin–orbit coupling. Against Tran and Blaha's measured gaps (2017), ours average 0.3 eV too wide for 32 semiconductors (at worst 1.0), and too narrow for five wide-gap oxides (0.5), seven wide-gap halides (1.0), and copper(I) oxide and halides (0.9). Quantum ESPRESSO's atomic code gives that change in the potential, and VASP the levels. Our own scripts trim the change, add it to the PAW data, choose the shells and radii, and find the band edges.", "caveats": ["Its base functional and its rule for d shells were kept here partly because the alternatives overshot measured gaps further, and this crystal may have been among those compared."]}, "notes": ["In plain PBEsol, the valence top's projection on the atoms' orbitals is 77% O p and 13% Bi s. Half an electron was taken from O 2p."], "caution": "Some of these results are doubtful; see the notes after them.", "values": {"band_gap_in_PBEsol-1/2_in_eV": 4.29, "excess_of_the_least_direct_gap_over_the_band_gap_in_PBEsol-1/2_in_eV": 0}, "structure": {"cell": {"a": 5.763, "b": 12.386, "c": 16.952}, "sites": [["Bi", "4a", 0.2115, 0.1535, 0.174], ["Bi", "4a", 0.2317, 0.5127, 0.2031], ["I", "4a", 0.0607, 0.1409, 0.9694], ["I", "4a", 0.1172, 0.5485, 0.9272], ["I", "4a", 0.1839, 0.8286, 0.2368], ["I", "4a", 0.2377, 0.8334, 0.9099], ["O", "4a", 0.0257, 0.0695, 0.3968], ["O", "4a", 0.0384, 0.5076, 0.5588], ["O", "4a", 0.0408, 0.6324, 0.4263], ["O", "4a", 0.0619, 0.1673, 0.5574], ["O", "4a", 0.0787, 0.5358, 0.8203], ["O", "4a", 0.094, 0.9446, 0.5509], ["O", "4a", 0.087, 0.3307, 0.2028], ["O", "4a", 0.0902, 0.8465, 0.8145], ["O", "4a", 0.1012, 0.2897, 0.39], ["O", "4a", 0.0908, 0.9829, 0.2239], ["O", "4a", 0.1068, 0.1528, 0.8147], ["O", "4a", 0.1322, 0.6671, 0.2633], ["O", "4a", 0.1923, 0.717, 0.5606]], "relaxed_in": "r²SCAN", "starting_structure": "a measured one from the Crystallography Open Database"}, "notes_on_the_results": {"notes": ["Band gap in PBEsol-1/2, by VASP, on the structure that r²SCAN gave: 4.29 eV, direct, at Γ.", "The radius was scanned on a coarser k-mesh, where plain PBEsol gives a gap of 3.15 eV. With O 2p's potential cut off at 1.24, 1.45 and 1.70 Å, the gap is 4.24, 4.26 and 3.96 eV, so 1.35 Å was taken, at the peak of a curve through those.", "With the correction, Bi 6s holds 22% of the top on that mesh, short of the quarter from which a shell is corrected. Correcting it too would give 4.46 eV there, in place of 4.29. That threshold is only a convention, and a like crystal may fall on its other side.", "With the correction, the projection is 64% O p and 23% Bi s at the valence top, and 52% I p, 24% O p and 12% I d at the conduction bottom.", "Band gap in r²SCAN itself, by our DFT code in the ground state: 3.62 eV, direct, at Γ."]}, "run_times": {"this_calculation": ["VASP, PBEsol-1/2 ground state and band-edge search, with the coarser runs that choose the correction (76 atoms, 8 k-points): 2.4 h on 60 vCPUs (AMD EPYC)."]}}